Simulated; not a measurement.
{"formula": "LiNO3", "space_group": "R-3c", "property": "dielectric response", "method": {"name": "r²SCAN perturbation theory, at 0 K", "program": "dft", "known_error": "In our tests against measurements, in r²SCAN, electronic permittivities of main-group and closed-shell compounds were typically 4% too high (65 crystals), and static ones under 20 were 4% off (85, mostly measured at room temperature)."}, "notes": ["The indices and the reflectance, at normal incidence, hold well below the gap and above the vibrations, and the polarisability is by Clausius and Mossotti's relation. A single permittivity is a mean over directions, and the single index and the reflectance follow from the mean electronic permittivity. The principal indices are listed lowest first, and the birefringence is their spread.", "Tensors have x along a and y in the plane of a and b, and a Born tensor is that of the atom at its site's listed position, with a row for each direction of the field.", "The listed frequencies are harmonic, at Γ and transverse, with each degenerate set given once. Stability away from Γ wasn't calculated.", "The remaining notes are on the crystal's structure and ground state.", "The gap in r²SCAN is typically 20 to 30% too narrow, by our tests."], "values": {"static_permittivity": 6.79, "electronic_permittivity": 2.56, "ionic_permittivity": 4.23, "refractive_index": 1.6, "principal_refractive_indices": [1.418, 1.683, 1.683], "birefringence": 0.265, "reflectance_below_the_gap": 0.053, "electronic_polarisability_Å3_per_formula_unit": 3.86, "static_permittivity_tensor": [[7.37, 0, 0], [0, 7.37, 0], [0, 0, 5.62]], "electronic_permittivity_tensor": [[2.83, 0, 0], [0, 2.83, 0], [0, 0, 2.01]], "born_charges_e": [{"site": "Li", "mean": 1.22, "tensor": [[1.29, 0.24, 0], [-0.24, 1.29, 0], [0, 0, 1.08]]}, {"site": "N", "mean": 2.0, "tensor": [[2.89, 0, 0], [0, 2.89, 0], [0, 0, 0.21]]}, {"site": "O", "mean": -1.07, "tensor": [[-1.99, 0, 0], [0, -0.79, -0.1], [0, -0.06, -0.43]]}], "infrared_active_frequencies_cm-1": [165, 173, 260, 300, 309, 744, 834, 1374], "permittivity_that_each_adds": [0.18, 0.44, 0.75, 1.55, 0.95, 0.0, 0.01, 0.34], "other_optical_frequencies_cm-1": [137, 220, 243, 253, 346, 742, 835, 1094, 1095, 1405], "highest_polar_longitudinal_frequency_cm-1": 1501}, "measured": ["The measured highest Raman-active phonon that isn't an LO mode is 1385 cm⁻¹, by polarised Raman spectroscopy, on a single crystal (Miller et al., The Journal of Chemical Physics, 1969).", "The measured refractive index is 1.429, for light polarised along c, on a powder (Swanson et al., NBS Circular 539, 1957).", "The measured refractive index is 1.729, for light polarised in the basal plane, on a powder (Swanson et al., NBS Circular 539, 1957).", "A measured frequency includes anharmonicity, which a harmonic one leaves out, and a mode that the measurement doesn't see can lie higher.", "An index that is measured with visible or near-infrared light lies above its long-wavelength limit, and the more so the nearer the light is to the gap.", "Measured: refractive index 1.735 (at 589 nm, in the basal plane).", "Measured: refractive index 1.435 (at 589 nm, along c)."], "structure": {"cell": {"a": 4.676, "c": 14.959}, "sites": [["Li", "6b", 0, 0, 0], ["N", "6a", 0, 0, 0.25], ["O", "18e", 0.2675, 0, 0.25]], "relaxed_in": "r²SCAN", "starting_structure": "a calculated one from the Materials Project"}, "ground_state": {"method": "r²SCAN", "program": "dft", "energy_above_hull_meV_per_atom": 0, "magnetic_order": "none"}, "notes_on_the_results": {"notes": ["Of the 4.23 that the ions add to the mean permittivity, 1.55 comes from the vibration at 300 cm⁻¹ (kinetic energy 91% Li), 0.95 from that at 309 cm⁻¹ (94% Li) and 0.75 from that at 260 cm⁻¹ (68% Li and 30% O). The lowest vibration that adds 0.1 or more is at 165 cm⁻¹ (96% O), and adds 0.18. The polar vibrations' mean frequency, weighted by what each adds and taken over inverse squares, is 266 cm⁻¹.", "The lowest optical vibration's kinetic energy is 79% O and 21% N, and the highest one's 72% N and 28% O.", "The structure's symmetry forbids piezoelectricity."]}, "run_times": {"this_property": ["r²SCAN DFPT Γ-point phonons, permittivity and Born charges with their ground state (10 atoms, 108 k-points, further k-points of its own for the field's response): 13 s on 16 vCPUs (Intel Xeon)."]}}